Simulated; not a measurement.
{"material": "amorphous Hf₅₇Ti₂₄Al₁₁Si₈ oxide", "family": "amorphous high-κ oxides", "design": {"base": "Hf", "second": "Al", "second_percent": 11, "third": "Ti", "third_percent": 24, "fourth": "Si", "fourth_percent": 8, "nitrogen": 0}, "nominal_atomic_percent": {"Al": 3.74, "Hf": 19.35, "O": 66.04, "Si": 2.72, "Ti": 8.15}, "method": "One cell of this glass, which learned potentials quenched from the melt and DFT then relaxed. One cell's values scatter about the glass's. Springs kept the hot anions from pairing. So fast a quench leaves more disorder than a real glass has, and the composition may really crystallise or unmix. VASP then calculated the cells in r²SCAN+rVV10 at one k-point, without spin. A cell counts as relaxed if no force is over 0.15 eV/Å. A learned potential proposes how the ions follow a strain or a field, and directions in which it slides are pinned. That can leave one cell's modulus a fifth too high. The moduli are Voigt's averages, an upper bound. Neighbours are counted within 1.32 times the cation's usual distance to its three nearest anions, and their means are over the cations. The mean bond length averages each kind of bond's median. The formation energy is from the elements' crystals and molecules, whose runs had their own cutoff and k-meshes, with no correction. The electrons' responses are plain r²SCAN's. The spectrum is of independent electrons on a finer mesh, with the empty bands raised by HSE06's shift. Tauc's line is fitted where α is 30,000 to 200,000 per cm, and no gap is given where it ends well below the cells' lowest transitions. The index is at 633 nm, from ε∞ in a finite field, with that spectrum's dispersion.", "check_against_measurements": {"summary": "Against measurements on dense films and bulk glasses of oxides and oxynitrides, this method's mean error, and its root-mean-square error in a change, were: density 1% low and 5% (45 cases); Young's modulus 18% low and 21% (29 cases); index 1% high and 3% (34 cases); dielectric constant κ 3% low and 37% (76 cases); Tauc gap 13% low and 23% (31 cases, and 1 with no value). Over amorphous materials of all sorts, they were 1% high and 2% for 50 bond lengths, and 1% high and 13% for 53 coordination numbers. No formation energy or thermal conductivity was compared.", "properties": {"density": {"bar": "met", "least_change_taken_as_resolved": "12%"}, "Young's modulus": {"bar": "missed, with an error in a change of 21% (23% among films), against a bar of 11% and 64% for predicting no change", "least_change_taken_as_resolved": "26%"}, "refractive index": {"bar": "missed, with an error in a change of 4.1% among films, against a bar of 3.5% and 19% for predicting no change", "least_change_taken_as_resolved": "7%"}, "dielectric constant κ": {"bar": "missed, with an error in a change of 37% (45% among films), against a bar of 15% and 90% for predicting no change", "least_change_taken_as_resolved": "57%"}, "Tauc gap": {"bar": "missed, with an error in a change of 23%, against a bar of 9% and 39% for predicting no change", "least_change_taken_as_resolved": "26%"}, "mean bond length": {"bar": "missed, with an error in a change of 2.7% among films, against a bar of 2% and 22% for predicting no change", "least_change_taken_as_resolved": "4%"}, "mean coordination number": {"bar": "missed, with an error in a change of 13% (15% among films), against a bar of 10% and 69% for predicting no change", "least_change_taken_as_resolved": "17%"}}}, "atoms_in_the_cell": {"Al": 2, "Hf": 20, "O": 67, "Si": 3, "Ti": 9}, "density_g_per_cm3": 6.938, "youngs_modulus_gpa": 122.557, "mean_coordination": 5.882, "mean_bond_length_angstrom": 2.032, "formation_energy_ev_per_atom": -3.505, "bulk_modulus_gpa": 115.282, "shear_modulus_gpa": 46.324, "failures": [], "structure_from_the_learned_potential": {"cubic_cell_side_angstrom": 10.789, "positions_angstrom": {"Al": [[7.864, 2.042, 7.014], [4.129, 6.499, 1.854]], "Hf": [[0.25, 6.513, 5.599], [5.696, 7.397, 7.297], [10.622, 0.069, 1.884], [1.435, 8.56, 3.435], [2.562, 1.058, 3.254], [4.837, 9.066, 4.49], [6.275, 8.391, 0.104], [8.278, 0.678, 10.48], [1.003, 0.055, 5.98], [8.533, 4.338, 4.24], [1.771, 4.609, 3.517], [5.529, 0.3, 1.856], [6.165, 10.436, 7.774], [9.505, 7.73, 0.854], [7.764, 0.607, 4.319], [3.348, 3.269, 0.996], [0.375, 5.518, 9.938], [3.133, 5.301, 7.695], [8.864, 7.479, 8.387], [10.394, 3.354, 1.529]], "O": [[7.792, 0.838, 8.567], [10.512, 4.003, 3.455], [8.324, 9.155, 4.563], [4.955, 1.107, 8.354], [2.792, 7.726, 1.687], [9.543, 5.554, 8.737], [0.313, 8.68, 5.292], [1.414, 9.633, 7.718], [5.512, 6.685, 0.665], [6.448, 9.977, 3.4], [10.664, 7.66, 9.71], [4.148, 10.616, 3.392], [4.888, 5.721, 8.805], [1.012, 6.561, 3.732], [5.774, 8.758, 9.001], [9.739, 9.884, 0.142], [10.658, 3.529, 10.252], [9.723, 0.169, 5.877], [2.125, 9.057, 10.141], [6.94, 0.667, 6.208], [1.1, 4.226, 8.185], [4.423, 5.914, 6.202], [5.338, 7.383, 3.117], [5.07, 9.391, 6.439], [7.285, 6.151, 7.76], [7.535, 8.768, 7.238], [3.026, 8.415, 4.586], [5.566, 3.897, 1.574], [4.832, 3.252, 9.953], [9.743, 4.856, 5.83], [3.709, 5.203, 0.611], [0.924, 10.592, 3.835], [6.508, 1.787, 3.049], [6.494, 4.759, 4.346], [8.257, 3.628, 2.237], [0.708, 1.916, 7.068], [0.922, 1.788, 2.05], [6.537, 3.162, 7.787], [1.999, 10.102, 1.746], [2.499, 1.063, 5.251], [3.81, 3.445, 7.585], [6.942, 10.236, 0.538], [6.225, 7.415, 5.249], [7.252, 4.608, 10.089], [3.941, 1.389, 1.444], [3.721, 7.741, 7.87], [6.881, 1.869, 0.609], [9.474, 7.327, 6.493], [8.595, 6.422, 3.864], [0.208, 0.762, 9.446], [10.125, 5.828, 0.862], [9.582, 1.62, 0.798], [2.338, 2.505, 10.159], [1.446, 4.523, 5.586], [9.139, 3.146, 7.715], [10.559, 8.7, 2.224], [2.993, 3.044, 3.149], [1.482, 4.304, 1.457], [7.73, 7.99, 1.821], [2.192, 6.245, 9.406], [8.016, 7.729, 10.168], [9.67, 9.433, 8.16], [8.249, 2.547, 5.214], [1.523, 6.733, 7.07], [4.486, 9.468, 0.762], [9.179, 0.502, 3.05], [3.642, 5.583, 3.357]], "Si": [[6.817, 2.932, 1.851], [5.002, 2.716, 8.401], [2.883, 9.113, 0.793]], "Ti": [[7.466, 7.754, 3.626], [0.202, 9.774, 9.298], [0.936, 2.437, 9.169], [0.122, 3.61, 6.725], [5.157, 5.89, 4.496], [5.4, 5.021, 10.435], [2.149, 7.956, 8.444], [7.91, 4.537, 8.46], [9.236, 9.193, 6.096]]}}, "structure_relaxed_by_dft": {"cubic_cell_side_angstrom": 10.764, "positions_angstrom": {"Al": [[7.847, 2.018, 7.011], [4.114, 6.484, 1.843]], "Hf": [[0.241, 6.519, 5.569], [5.696, 7.37, 7.277], [10.608, 0.074, 1.878], [1.435, 8.545, 3.421], [2.564, 1.066, 3.254], [4.834, 9.043, 4.462], [6.266, 8.373, 0.108], [8.269, 0.672, 10.456], [0.992, 0.028, 5.955], [8.533, 4.321, 4.237], [1.76, 4.61, 3.495], [5.525, 0.307, 1.849], [6.125, 10.409, 7.763], [9.471, 7.696, 0.872], [7.752, 0.599, 4.315], [3.327, 3.251, 0.984], [0.399, 5.501, 9.943], [3.115, 5.304, 7.655], [8.867, 7.436, 8.38], [10.353, 3.348, 1.52]], "O": [[7.765, 0.821, 8.545], [10.496, 3.979, 3.462], [8.312, 9.124, 4.544], [4.913, 1.1, 8.341], [2.777, 7.713, 1.677], [9.535, 5.52, 8.734], [0.328, 8.664, 5.282], [1.409, 9.624, 7.707], [5.495, 6.668, 0.664], [6.442, 9.958, 3.385], [10.642, 7.621, 9.711], [4.14, 10.588, 3.367], [4.887, 5.703, 8.769], [1.01, 6.553, 3.703], [5.766, 8.725, 8.975], [9.709, 9.845, 0.148], [10.625, 3.517, 10.225], [9.679, 0.171, 5.86], [2.106, 9.056, 10.115], [6.921, 0.649, 6.195], [1.097, 4.226, 8.17], [4.419, 5.911, 6.177], [5.308, 7.372, 3.108], [5.072, 9.346, 6.416], [7.284, 6.13, 7.741], [7.522, 8.742, 7.224], [3.019, 8.401, 4.586], [5.548, 3.895, 1.562], [4.799, 3.257, 9.923], [9.707, 4.855, 5.838], [3.694, 5.19, 0.602], [0.917, 10.576, 3.818], [6.5, 1.791, 3.041], [6.498, 4.751, 4.322], [8.241, 3.636, 2.226], [0.696, 1.913, 7.034], [0.931, 1.801, 2.048], [6.516, 3.146, 7.769], [1.994, 10.093, 1.742], [2.5, 1.043, 5.255], [3.788, 3.447, 7.548], [6.944, 10.206, 0.547], [6.23, 7.391, 5.226], [7.242, 4.591, 10.074], [3.927, 1.386, 1.437], [3.715, 7.708, 7.839], [6.875, 1.871, 0.593], [9.441, 7.32, 6.471], [8.637, 6.408, 3.867], [0.145, 0.767, 9.425], [10.082, 5.792, 0.877], [9.564, 1.617, 0.801], [2.316, 2.478, 10.116], [1.443, 4.553, 5.572], [9.119, 3.124, 7.712], [10.53, 8.683, 2.223], [2.987, 3.05, 3.14], [1.471, 4.315, 1.433], [7.694, 7.945, 1.823], [2.209, 6.237, 9.383], [8.0, 7.706, 10.145], [9.656, 9.392, 8.149], [8.242, 2.542, 5.219], [1.499, 6.732, 7.06], [4.477, 9.449, 0.752], [9.171, 0.525, 3.049], [3.634, 5.573, 3.34]], "Si": [[6.802, 2.933, 1.84], [4.975, 2.714, 8.371], [2.875, 9.103, 0.789]], "Ti": [[7.467, 7.713, 3.634], [0.201, 9.748, 9.299], [0.909, 2.425, 9.134], [0.127, 3.615, 6.705], [5.146, 5.869, 4.475], [5.384, 5.017, 10.408], [2.148, 7.941, 8.416], [7.905, 4.518, 8.445], [9.164, 9.175, 6.118]]}}, "run_times": ["melt and quench on the learned potential PET-MAD-S 1.6 (with VASP's single points, to correct its pressure), 6 runs (100 to 101 atoms): 5,881 to 10,526 s each on 4 vCPUs (AMD EPYC).", "r²SCAN+rVV10 relaxation in VASP, 6 runs (100 to 101 atoms): 531 to 2,384 s each on 16 vCPUs (AMD EPYC).", "r²SCAN response to a field in VASP, 4 runs (100 atoms): 1,229 to 2,133 s each on 16 vCPUs (AMD EPYC, Intel Xeon).", "r²SCAN+rVV10 force constants in VASP, 4 runs (100 atoms): 871 to 1,714 s each on 16 vCPUs (AMD EPYC, Intel Xeon).", "r²SCAN+rVV10 elastic constants in VASP, 5 runs (100 to 101 atoms): 1,457 to 6,077 s each on 16 vCPUs (AMD EPYC, Intel Xeon).", "HSE06 levels in VASP, 4 runs (100 atoms): 189 to 245 s each on 16 vCPUs (AMD EPYC).", "r²SCAN optical spectrum in VASP, 4 runs (100 atoms): 606 to 1,026 s each on 16 vCPUs (AMD EPYC).", "r²SCAN+rVV10 elastic constants in VASP, with no result: 1,187 s on 16 vCPUs (Intel Xeon)."]}